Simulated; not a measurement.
{"formula": "Ba3Sc2ZrO9", "space_group": "P-3m1", "property": "Bader charges", "method": {"name": "r²SCAN, with Bader's analysis of the density", "program": "our DFT code", "known_error": "In our tests on over 100 crystals, our DFT code's and VASP's mean charges of an element differed by 0.01 e in the median, and by about 0.3 e at most, in perchlorates, where our DFT code's match a calculation with all the electrons."}, "notes": ["Sites are numbered by element in the order of the structure's list, and are given only where an element's atoms differ by 0.05 e or more.", "A Bader charge is not an oxidation state: in a salt it's usually smaller, and in an alloy it also counts how the atoms share the space.", "Our own script averages the atoms' charges, and gives any maximum of the density on a bond between two like atoms of a non-metal or metalloid to those atoms.", "Electrons between the atoms, as in an electride, count as an atom's unless the density has a maximum there.", "The remaining notes are on the crystal's structure and ground state.", "Without a U, r²SCAN can turn an insulating oxide or halide with moments into a metal.", "r²SCAN can give a metal moments that are too large, or that the real one lacks, and can choose the wrong order."], "values": {"mean_charges_e": {"Ba": 1.58, "Sc": 2.09, "Zr": 2.62, "O": -1.28}, "charges_of_unlike_sites_e": {"O1": -1.21, "O2": -1.32}, "mean_basin_volumes_Å3": {"Ba": 22.7, "Sc": 8.1, "Zr": 9.8, "O": 14.1}}, "structure": {"cell": {"a": 5.922, "c": 7.27}, "sites": [["Ba", "1a", 0, 0, 0], ["Ba", "2d", "1/3", "2/3", 0.33], ["Sc", "2d", "1/3", "2/3", 0.83], ["Zr", "1b", 0, 0, 0.5], ["O", "3e", 0.5, 0, 0], ["O", "6i", 0.1661, 0.8339, 0.6666]], "relaxed_in": "r²SCAN", "starting_structure": "a calculated one from the Alexandria database"}, "ground_state": {"method": "r²SCAN", "program": "our DFT code", "energy_above_hull_meV_per_atom": 67, "magnetic_order": "ferromagnetic"}, "notes_on_the_results": {"notes": ["The remaining notes are on the crystal's structure and ground state.", "The ground state's Fermi level lies about 0.4 eV below a gap of about 4.1 eV, with 2 holes between them for every 15 atoms."]}, "run_times": {"this_property": ["Our DFT code, r²SCAN single point with Bader charges (15 atoms, 486 k-points, spin-polarised): 27 s on 16 vCPUs (AMD EPYC)."]}}